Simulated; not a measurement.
{"formula": "CaMg3(CO3)4", "space_group": "R32", "property": "point defect", "of": {"defect": "interstitial Mg"}, "method": {"name": "HSE06 supercell at one k-point, with the atoms held where r²SCAN left them after a search in PBEsol, and corrected for its size", "program": "VASP 6.6.1, with our DFT code for the band gap and the permittivities, and pydefect 0.10.1 for the correction", "known_error": "This sort of defect wasn't checked systematically, but donors' levels deeper than 0.1 eV were 0.3 eV from measured ones on average, and anion vacancies' 0.5 eV."}, "notes": ["Charges from +2 to −4 were calculated, in a supercell of 80 atoms whose images lie 9.5 Å apart. There, at one mean-value k-point, away from Γ, VASP relaxed 15 defect structures with PBEsol, and then, with r²SCAN, the best at each charge that the defect held. A relaxation stops, often at its first step in the second functional, once it is predicted to gain under 4 meV more in the first or 8 meV in the second, and that gain is counted. One that runs out of steps may have up to 50 meV left. The size correction (after Kumagai and Oba) uses a static permittivity of 7.8 to 8.5 by axis.", "A charge more negative than 0 would be unusual for this defect, and isn't counted.", "Only its likeliest places were calculated, so a lower one may have been missed. Only the nearest neighbours are listed, so longer bonds may be left out.", "The remaining notes are on the crystal's structure and ground state.", "The gap in r²SCAN is typically 20 to 30% too narrow, by our tests."], "caution": "Some of these results are doubtful; see the notes after them.", "values": {"host_band_gap_eV": 7.04, "stable_charges": [2, 1, 0], "further_charges_may_be_stable": true, "transition_levels": [{"charges": "+2/+1", "above_valence_band_eV": 4.56, "below_conduction_band_eV": 2.47}, {"charges": "+1/0", "above_valence_band_eV": 4.8, "below_conduction_band_eV": 2.23}]}, "structure": {"cell": {"a": 9.507, "c": 7.773}, "sites": [["Ca", "3a", 0, 0, 0], ["Mg", "9d", 0.5438, 0, 0], ["C", "3b", 0, 0, 0.5], ["C", "9e", 0.4553, 0, 0.5], ["O", "9e", 0.5909, 0, 0.5], ["O", "9e", 0.8649, 0, 0.5], ["O", "18f", 0.0106, 0.2088, 0.1826]], "relaxed_in": "r²SCAN", "starting_structure": "a measured one from the Crystallography Open Database"}, "ground_state": {"method": "r²SCAN", "program": "our DFT code", "energy_above_hull_meV_per_atom": 5, "magnetic_order": "none"}, "notes_on_the_results": {"notes": ["VASP then ran HSE06 on seven of the defect's structures and on the perfect cell, with the atoms held. Those are the states that were stable in r²SCAN or might become so, and the hybrid hasn't tested any other charge. The valence-band top is the perfect cell's highest level, moved by r²SCAN's step from its k-point to the true top, and the gap of 7.0 eV is HSE06's by our DFT code.", "The study in r²SCAN has these doubts. At a charge of −1, but for the move of the conduction-band bottom to HSE06's, electrons are bound hardly more deeply than in the perfect crystal, if at all, and may lie on the host. So that charge isn't counted. Whether a charge more negative than 0 is stable isn't known, since that turns on an energy that this method can't give. The hybrid ran only on its structures, so a level beside a charge of −1 isn't settled here either.", "As the Fermi level rises through the gap, the defect's charge seems to go from +2 to +1, then 0, then −1, then −2, then −3, then −4. (+2/+1) lies 4.56 eV above the valence-band top and 2.47 eV below the conduction-band bottom. (+1/0) lies 4.80 eV above the valence-band top and 2.23 eV below the conduction-band bottom. (0/−1) isn't settled, and came out 5.65 eV above the valence-band top and 1.38 eV below the conduction-band bottom. (−1/−2) isn't settled, and came out 5.83 eV above the valence-band top and 1.21 eV below the conduction-band bottom. (−2/−3) isn't settled, and came out 6.96 eV above the valence-band top and 0.08 eV below the conduction-band bottom. (−3/−4) isn't settled, and came out 7.00 eV above the valence-band top and 0.03 eV below the conduction-band bottom.", "Counting from the valence-band top, the study from r²SCAN's energies, in the same gap, has (+2/+1) at 4.34 eV; (+1/0) at 4.68 eV; (0/−1) at 5.55 eV; (−1/−2) at 5.73 eV; (−2/−3) at 6.78 eV; (−3/−4) at 6.83 eV. Not all of that study's levels are settled.", "At a charge of +2, it has 6 O at 1.92 to 2.12 Å and 2 C at 2.25 to 2.32 Å. At a charge of +1, with one unpaired electron and 60% of the atoms' spin on one C, it has 6 O at 1.92 to 2.18 Å and 2 C at 2.29 to 2.32 Å. At a charge of 0, it has 5 O at 1.90 to 2.18 Å and 1 C at 2.05 Å. At a charge of −1, with one unpaired electron and 56% of the atoms' spin on one C, it has 5 O at 1.95 to 2.16 Å and 1 C at 2.04 Å. At a charge of −2, it has 5 O at 1.92 to 2.22 Å and 1 C at 2.05 Å.", "That near the conduction-band bottom, and at so high a charge, (−2/−3) and (−3/−4) may not lie in the gap at all, given the error of the correction for the cell's size. At a charge of −1 or −2 or −3 or −4 the defect has more electrons than its kind usually holds. The extra electrons may be trapped on the host's atoms beside it, and no run shows whether they would be lower if trapped far away.", "HSE06 often makes so wide a gap too narrow, by a few tenths of an eV or, in the widest, by over 2 eV, so levels may lie further from one edge or both than is given, and one just inside the true gap may be missed."]}, "run_times": {"this_property": ["Our DFT code, r²SCAN single point (20 atoms, 54 k-points): 12 s on 4 vCPUs (AMD EPYC).", "Our DFT code, HSE06 single point with band energies (20 atoms, 3×3×3 k-mesh, bands at 4 k-points): 36 s on 16 vCPUs (AMD EPYC).", "Our DFT code, r²SCAN single point with band energies (20 atoms, 100 k-points, bands at 4 k-points): 14 s on 4 vCPUs (AMD EPYC).", "Our DFT code, r²SCAN DFPT Γ-point phonons, permittivity and Born charges with their ground state (20 atoms, 54 k-points, further k-points of its own for the field's response): 31 s on 16 vCPUs (AMD EPYC).", "pydefect, finite-size charge corrections, 25 runs: 2 to 3 s each on 4 vCPUs, summing to 63 s.", "Its runs, timed or not, include those on the perfect crystal, and the semilocal search for the defect's structures."]}}